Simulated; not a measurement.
{"formula": "SiC", "space_group": "P6_3mc", "property": "point defect", "of": {"defect": "Fe on C's site", "site": ["C", "2a", 0, 0, 0.1874]}, "method": {"name": "HSE06 supercell at one k-point, with the atoms relaxed from where r²SCAN left them after a search in PBEsol, and corrected for its size, with r²SCAN's changes of energy in a larger supercell of 184 atoms", "program": "VASP 6.6.1, with our DFT code for the band gap and the permittivities, and pydefect 0.10.1 for the correction", "known_error": "Twelve levels of V to Ni in five semiconductors, none an oxide or halide, lay 0.2 eV too near the valence band on average and up to 0.75; those tests had no larger supercell and no relaxation in the hybrid. This method failed a later check on 3d metals on a host atom's site, though it would have passed without the cases in Ge. It missed 10 of 29 measured levels, and we allowed at most a fifth. With each missed one put at a band edge, it was off by 22% of the gap on average, and a guess of mid-gap by 22%. That leaves out 16 more, which it hadn't settled or hadn't been run for. Of the 14 in hosts other than Ge it missed 1, and was off by 9%, against that guess's 22%."}, "notes": ["VASP then relaxed the perfect cell and nine of the defect's structures in HSE06, on the same lattice. The perfect cell's atoms hardly moved. The valence-band top is the perfect cell's highest level, moved by r²SCAN's step from its k-point to the true top, and the gap of 3.1 eV is HSE06's by our DFT code.", "Only the nearest neighbours are listed, so longer bonds may be left out. An element's sites are numbered in the order in which the structure lists them.", "The remaining notes are on the crystal's structure and ground state.", "A crystal with this formula and space group has been made, but this one began from another, predicted structure, and needn't have the same arrangement of atoms.", "The gap in r²SCAN is typically 20 to 30% too narrow, by our tests."], "caution": "Some of these results are doubtful; see the notes after them.", "values": {"host_band_gap_eV": 3.14, "stable_charges": [3, 2, 1, 0, -2], "further_charges_may_be_stable": true, "transition_levels": [{"charges": "+3/+2", "above_valence_band_eV": 0.31, "below_conduction_band_eV": 2.83}, {"charges": "+2/+1", "above_valence_band_eV": 1.16, "below_conduction_band_eV": 1.98}, {"charges": "+1/0", "above_valence_band_eV": 1.91, "below_conduction_band_eV": 1.23}, {"charges": "0/-2", "above_valence_band_eV": 2.98, "below_conduction_band_eV": 0.16}], "capture_of_a_carrier": {"charge_before": 0, "captures": "hole", "zero_phonon_line_eV": 1.91, "relaxation_energy_eV": 0.5, "mean_phonon_energy_meV": 71, "huang_rhys_factor": null, "classical_barrier_to_nonradiative_capture_eV": null, "emission_peak_if_radiative_eV": 1.41, "emission_width_at_300_K_eV": 0.47}}, "structure": {"cell": {"a": 3.078, "c": 10.076}, "sites": [["Si", "2a", 0, 0, 0], ["Si", "2b", "1/3", "2/3", 0.2501], ["C", "2a", 0, 0, 0.1874], ["C", "2b", "1/3", "2/3", 0.4381]], "relaxed_in": "r²SCAN", "starting_structure": "a calculated one from the Alexandria database"}, "ground_state": {"method": "r²SCAN", "program": "our DFT code", "energy_above_hull_meV_per_atom": 0, "magnetic_order": "none"}, "notes_on_the_results": {"notes": ["Charges from +4 to −4 were calculated, in a supercell of 96 atoms whose images lie 10.1 Å apart. There, at one mean-value k-point, away from Γ, VASP relaxed 117 defect structures with PBEsol, and then, with r²SCAN, the best at each charge that the defect held. A relaxation stops, often at its first step in the second functional, once it is predicted to gain under 4 meV more in the first or 8 meV in the second, and that gain is counted. One that runs out of steps may have up to 50 meV left. The size correction (after Kumagai and Oba) uses a static permittivity of 9.8 to 10.4 by axis. Each of two sites of C had its own search through the charges. The numbers here are for the site C1, on which the defect costs least in r²SCAN, to within 0.05 eV, at a charge of 0.", "With r²SCAN, VASP also relaxed the states that are stable or nearly so in a larger supercell, of 184 atoms whose images lie 13.0 Å apart, and corrected them likewise. That changed their energies by −0.08 eV at +3, −0.04 eV at +2, −0.01 eV at +1, −0.01 eV at 0, 0.00 eV at −1 and +0.01 eV at −2. HSE06 wasn't run in that cell, and its energies at those charges are given the same changes.", "As the Fermi level rises through the gap, the defect's charge goes from +3 to +2, then +1, then 0, then −2. (+3/+2) lies 0.31 eV above the valence-band top and 2.83 eV below the conduction-band bottom. (+2/+1) lies 1.16 eV above the valence-band top and 1.98 eV below the conduction-band bottom. (+1/0) lies 1.91 eV above the valence-band top and 1.23 eV below the conduction-band bottom. (0/−2) lies 2.98 eV above the valence-band top and 0.16 eV below the conduction-band bottom. It takes more than one electron at once, but there the charge −1 lies 0.01 eV higher, so near that a negative U isn't shown.", "Counting from the valence-band top, the study from r²SCAN's energies, in the same gap, has (+3/+2) at 0.28 eV; (+2/+1) at 1.07 eV; (+1/0) at 1.74 eV; (0/−1) at 3.05 eV; (−1/−2) at 3.08 eV.", "At a charge of −2, it has 3 C at 2.06 Å and 6 Si at 2.11 to 2.33 Å, where C had 4 Si at 1.89 Å (of which 1 Si is now 3.59 Å away), and lies 1.7 Å off the site. At a charge of 0, it has 3 Si at 2.05 Å and 3 C at 2.25 Å, where C had 4 Si at 1.89 Å (of which 1 Si is now 2.72 Å away), and lies 1.1 Å off the site. At a charge of +1, with one unpaired electron and 83% of the atoms' spin on one Fe, it has 3 Si at 2.11 Å and 3 C at 2.20 to 2.32 Å, where C had 4 Si at 1.89 Å (of which 1 Si is now 2.81 Å away), and lies 1.1 Å off the site. At a charge of +2, with two unpaired electrons and 90% of the atoms' spin on one Fe, it has 3 Si at 2.17 Å and 3 C at 2.31 Å, where C had 4 Si at 1.89 Å (of which 1 Si is now 2.79 Å away), and lies 1.0 Å off the site. At a charge of +3, with three unpaired electrons and 91% of the atoms' spin on one Fe, it has 3 C at 2.06 Å and 3 Si at 2.23 Å, where C had 4 Si at 1.89 Å (of which 1 Si is now 3.50 Å away), and lies 1.5 Å off the site.", "The defect's own relaxation in HSE06 gained 0.04 eV at +4, 0.04 eV at +3, 0.01 eV at +2, 0.01 eV at +1, 0.02 eV at 0, 0.01 eV at −1, 0.02 eV at −2 and 0.25 eV at −4.", "At a charge of 0 the defect can capture a hole from the valence-band top, which frees 1.91 eV. The atoms then move, by 1.5 amu^½ Å in mass-weighted distance, and give 0.50 eV to phonons, so the emission peaks at 1.41 eV. Of that relaxation, 0.10 eV is the correction for the cell's size, mostly for the ions' polarisation beyond it. The motion and its forces are only those within the cell. By the forces that set off that motion, the phonons' mean energy is 71 meV. That makes the band 0.45 eV wide at half its height in the cold, and 0.47 eV at 300 K. The classical barrier to capture and the Huang–Rhys factor are too sensitive to the small forces that were left on the initial structure to be given. Any error in HSE06's gap passes into these energies. Stiff modes rule the phonons' mean energy, so a Huang–Rhys factor made from it would be a lower bound. This isn't the light of a transition within Fe's own d or f shells, which wasn't calculated. In our one test, HSE06 put the emission of C in GaN 0.6 eV too low.", "Where Fe has a partly filled d or f shell, its levels are less sure, since its starting structures and spins come from semilocal functionals, and a hybrid too can misplace such a shell. That near the conduction-band bottom, and at so high a charge, (0/−2) may not lie in the gap at all, given the error of the correction for the cell's size.", "The levels on the other site are only for information, and are from r²SCAN's energies in the first supercell, counted from HSE06's valence-band top. On C2 it costs 0.11 eV more in mid-gap, and has (+3/+2) at 0.03 eV; (+2/+1) at 0.84 eV; (+1/0) at 1.72 eV; (0/−1) at 2.86 eV.", "HSE06 often makes so wide a gap too narrow, by a few tenths of an eV or, in the widest, by over 2 eV, so levels may lie further from one edge or both than is given, and one just inside the true gap may be missed.", "The functionals r²SCAN and HSE06 agree that this defect can turn positive (a donor level) or negative (an acceptor level), but not on its charges: in r²SCAN it is stable at a charge of +3, +2, +1, 0, −1 and −2; in HSE06 at +3, +2, +1, 0 and −2. A level counts here however deep it is, and needn't dope the crystal. Further charges may be stable in HSE06. The defect has no settled list of charges in DD-RSH-CAM. Of the levels that can be compared, (+3/+2) differs most: r²SCAN, HSE06 and DD-RSH-CAM put it 9%, 10% and 29% of the way up their gaps, and differ by 20% of the gap. Levels that aren't settled in DD-RSH-CAM are left out of this comparison, and the functionals may differ more on those. These results aren't independent: each hybrid starts from r²SCAN's structures and spins and tries no other charge, and r²SCAN takes HSE06's band edges.", "At least one of VASP's SCFs in the hybrid diverged. Our script discards such an SCF and tries again, with gentler mixing or else by direct minimisation (ALGO = All), which the inputs here may not show. A retry can fail too, or end in an electronic state that isn't the lowest."]}, "run_times": {"this_property": ["Our DFT code, r²SCAN single point (8 atoms, 192 k-points): 10 s on 4 vCPUs (Intel Xeon).", "Our DFT code, HSE06 single point with band energies (8 atoms, 192 k-points, bands at 2 k-points): 10 s on 16 vCPUs (Intel Xeon).", "Our DFT code, r²SCAN single point with band energies (8 atoms, 300 k-points, bands at 4 k-points): 7 s on 4 vCPUs (Intel Xeon).", "Our DFT code, r²SCAN DFPT Γ-point phonons, permittivity and Born charges with their ground state (8 atoms, 192 k-points, further k-points of its own for the field's response): 13 s on 16 vCPUs (Intel Xeon).", "pydefect, finite-size charge corrections, 136 runs: 1 to 3 s each on 4 vCPUs, summing to 4.9 min.", "Its runs, timed or not, include those on the perfect crystal, and the semilocal search for the defect's structures."]}}